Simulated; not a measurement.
{"formula": "CaBiRh2O6", "space_group": "R3", "property": "orbital make-up of the electronic states", "method": {"name": "r²SCAN, with Löwdin's projections of the states", "program": "our DFT code", "known_error": "In our tests on 61 crystals, our DFT code and VASP agreed within 0.05 eV on a centre and 1 point on a share nine times in ten, but another choice of orbitals often changes a share by 10 to 60% of itself, and typically moves a centre by 0.1 eV, or by 0.3 for an early metal's d and 0.7 for a metal's p."}, "notes": ["Our DFT code projects the states on free atoms' orbitals, made orthogonal by Löwdin's method, and our own script averages over energy, so counts and shares are approximate.", "A shell's centre is the mean energy of the middle 80% of its filled states, over all its element's atoms, and its marks are the means around their 10% and 90% points. Its count includes its share of the bonds, so a formally empty shell has one too.", "What a shell has below the lowest energy that is counted, as in the 2s bands of N, O and F, is left out, so its count can be short.", "Energies are from the Fermi level, and states are counted down to −12 eV, or −17 for Bi 6s. A shell may have gaps between its marks, so its centre is a mean and needn't be a level. Weight in a distant band can pull a mark far out, and the centre too.", "Densities of states are of both spins, and are converged to about 5%, except beside narrow peaks and in dips. Those at the Fermi level are averaged over about 0.1 eV, so beside a steep edge they take in its tail.", "The rest of the states lies in shells that aren't named, such as most elements' outer s, or in no orbital, as between the atoms. Most metals' empty p shells aren't projected on, so their neighbours' counts and shares take in part of that weight.", "The empty d shell of Ca is projected on for the shares, and not for the counts.", "The d shell of Ca is wide enough to take in part of the neighbours' states, so its weight at the Fermi level can be too high.", "These states are calculated without spin–orbit coupling, which would split Bi 6p.", "The remaining notes are on the crystal's structure and ground state.", "Without a U, r²SCAN can turn an insulating oxide or halide with moments into a metal.", "r²SCAN can give a metal moments that are too large, or that the real one lacks, and can choose the wrong order."], "caution": "The crystal's structure or ground state is in some doubt; see the notes after the results.", "structure": {"cell": {"a": 5.579, "c": 13.24}, "sites": [["Ca", "3a", 0, 0, 0], ["Bi", "3a", 0, 0, 0.4955], ["Rh", "3a", 0, 0, 0.2664], ["Rh", "3a", 0, 0, 0.7657], ["O", "9b", 0.0145, 0.4139, 0.5243], ["O", "9b", 0.0294, 0.6109, 0.0315]], "relaxed_in": "r²SCAN", "starting_structure": "a calculated one from the Alexandria database"}, "values": {"filled_shells": {"Bi 6s": {"electrons_per_atom": 1.7, "centre_eV": -9.01, "lower_mark_eV": -10.6, "upper_mark_eV": -2.0}, "Bi 6p": {"electrons_per_atom": 1.3, "centre_eV": -4.76, "lower_mark_eV": -6.7, "upper_mark_eV": -0.9}, "Rh 4d": {"electrons_per_atom": 7.2, "centre_eV": -2.9, "lower_mark_eV": -6.5, "upper_mark_eV": -0.5}, "O 2p": {"electrons_per_atom": 5.0, "centre_eV": -4.01, "lower_mark_eV": -6.5, "upper_mark_eV": -1.3}}, "states_at_the_fermi_level_per_eV_per_atom": 0.42, "mean_states_per_eV_per_atom_in_ranges_from_the_fermi_level": {"−1.5 to 0 eV": 0.68, "−0.3 to 0 eV": 0.39, "0 to 0.3 eV": 0.34, "0 to 1.5 eV": 0.16}, "shares_at_the_fermi_level_percent": {"Rh 4d": 47, "O 2p": 40, "Bi 6s": 5, "Bi 6p": 4, "Ca 3d": 1, "the rest": 3}, "states_at_the_fermi_level_per_eV_per_atom_of_its_element": {"Ca 3d": 0.023, "Bi 6s": 0.19, "Bi 6p": 0.17, "Rh 4d": 1.0, "O 2p": 0.28}}, "ground_state": {"method": "r²SCAN", "program": "our DFT code", "energy_above_hull_meV_per_atom": 57, "magnetic_order": "ferromagnetic", "kind_of_order_is_decided_in_this_method": false}, "notes_on_the_results": {"notes": ["Within 1.5 eV of the Fermi level the density of states, per eV and atom and averaged over about 0.1 eV, is highest (1.21) at −0.55 eV. It stays above half of that from −0.97 to −0.33 eV. Unaveraged, it is under 0.002, as in a gap or a very light band, from about +0.33 to +0.88 eV.", "The remaining notes are on the crystal's structure and ground state.", "The magnetic order is undecided, since the lowest states are too close to rank with confidence."]}, "run_times": {"this_property": ["Our DFT code, r²SCAN single point with density of states, 2 runs (10 atoms, 8×8×8 k-mesh, 15×15×15 k-mesh for the density of states, spin-polarised): 92 s to 1.9 min each on 16 vCPUs.", "Of these, the runs added for the analysis of the shells (methods run: r²SCAN) used 31 vCPU-minutes.", "Of these, the runs added for the analysis of the Fermi level (methods run: r²SCAN) used 25 vCPU-minutes.", "A calculation may also rest on runs that weren't added for it."]}}